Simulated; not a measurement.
{"formula": "LiAuF2", "space_group": "R-3m", "property": "effective masses", "method": {"name": "r²SCAN without spin–orbit coupling or phonons, as the bare bands' conductivity masses, averaged over each edge's carriers at 300 K", "program": "The DFT code and BoltzTraP2 26.3.1", "known_error": "In our tests against HSE06 with spin–orbit coupling, r²SCAN's mean masses were 8% off for the electrons of 12 semiconductors and 13% off for the holes of nine, which were mostly too light."}, "notes": ["A carrier's mass is the harmonic mean over directions.", "The distance to the next band is the least at one k-point, among the states within 0.1 eV of the edge.", "Spin–orbit coupling on its heavy atoms can change the masses markedly.", "Coordinates of k are in the reciprocal axes of the conventional cell.", "The remaining notes are on the crystal's structure and ground state.", "In our tests on compounds of Rh, Ir, Pd, Pt or Au with oxygen or a halogen, the gap in r²SCAN was typically 30 to 50% narrower than HSE06's, which may itself be too wide."], "values": {"electron_mass_mₑ": 1.2, "electron_masses_by_direction_mₑ": {"in the ab plane": 3.1, "along c": 0.52}, "electron_density_of_states_mass_mₑ": 1.7, "effective_density_of_conduction_states_at_300_K_per_cm3": 5.3e+19, "conduction_bottom_at": "Γ", "distance_to_the_next_conduction_band_eV": 4.31, "hole_mass_mₑ": 0.72, "hole_masses_by_direction_mₑ": {"in the ab plane": 0.52, "along c": 3.1}, "hole_density_of_states_mass_mₑ": 3.1, "effective_density_of_valence_states_at_300_K_per_cm3": 1.3e+20, "valence_top_at": "zone-boundary point k = (0, 0.5, 1)", "distance_to_the_next_valence_band_eV": 1.2}, "structure": {"cell": {"a": 2.977, "c": 18.645}, "sites": [["Li", "3a", 0, 0, 0], ["Au", "3b", 0, 0, 0.5], ["F", "6c", 0, 0, 0.3892]], "relaxed_in": "r²SCAN", "starting_structure": "a calculated one, made by putting other elements into a structure from the Materials Project or the Crystallography Open Database and relaxing it with the learned potential PET-OMat"}, "ground_state": {"method": "r²SCAN", "program": "dft", "energy_above_hull_meV_per_atom": 22, "magnetic_order": "none"}, "run_times": {"this_property": ["r²SCAN single point with band energies, 5 runs (4 atoms, 256 k-points): from 5 s (bands at 132 k-points) to 8 s (bands at 265 k-points) on 4 vCPUs (Intel Xeon), summing to 33 s.", "BoltzTraP2, band interpolation and Boltzmann transport (4 atoms, 2 bands, 650 irreducible k-points): 12 s on 4 vCPUs (AMD EPYC).", "Together these used 3.0 vCPU-minutes."]}}